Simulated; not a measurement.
{"formula": "LaNiPdSbAs", "space_group": "P4/nmm", "property": "orbital make-up of the electronic states", "method": {"name": "r²SCAN, with Löwdin's projections of the states", "program": "our DFT code", "known_error": "In our tests on 61 crystals, our DFT code and VASP agreed within 0.05 eV on a centre and 1 point on a share nine times in ten, but another choice of orbitals often changes a share by 10 to 60% of itself, and typically moves a centre by 0.1 eV, or by 0.3 for an early metal's d and 0.7 for a metal's p."}, "notes": ["Our DFT code projects the states on free atoms' orbitals, made orthogonal by Löwdin's method, and our own script averages over energy, so counts and shares are approximate.", "A shell's centre is the mean energy of the middle 80% of its filled states, over all its element's atoms, and its marks are the means around their 10% and 90% points. Its count includes its share of the bonds, so a formally empty shell has one too.", "Energies are from the Fermi level, and states are counted down to −12 eV, or −17 for La 5d, Sb 5s, Sb 5p, As 4s and As 4p. A shell may have gaps between its marks, so its centre is a mean and needn't be a level. Weight in a distant band can pull a mark far out, and the centre too.", "Densities of states are of both spins, and are converged to about 5%, except beside narrow peaks and in dips. Those at the Fermi level are averaged over about 0.1 eV, so beside a steep edge they take in its tail.", "The rest of the states lies in shells that aren't named, such as most elements' outer s, or in no orbital, as between the atoms. Most metals' empty p shells aren't projected on, so their neighbours' counts and shares take in part of that weight.", "The d shell of La is wide enough to take in part of the neighbours' states, so its weight in the filled states and at the Fermi level can be too high.", "The f shell of La is empty in the free atom, so its count is mixed in from other states, and its weight in the filled states and at the Fermi level depends much on the projection.", "These states are calculated without spin–orbit coupling, which would split Sb 5p."], "values": {"filled_shells": {"La 5d": {"electrons_per_atom": 2.2, "centre_eV": null, "lower_mark_eV": null, "upper_mark_eV": -0.5}, "La 4f": {"electrons_per_atom": 0.2, "centre_eV": -1.92, "lower_mark_eV": -5.1, "upper_mark_eV": -0.2}, "Ni 3d": {"electrons_per_atom": 8.9, "centre_eV": -2.23, "lower_mark_eV": -3.8, "upper_mark_eV": -1.1}, "Pd 4d": {"electrons_per_atom": 9.3, "centre_eV": -3.16, "lower_mark_eV": -4.8, "upper_mark_eV": -1.3}, "Sb 5s": {"electrons_per_atom": 1.6, "centre_eV": -10.02, "lower_mark_eV": -12.2, "upper_mark_eV": -3.9}, "Sb 5p": {"electrons_per_atom": 3.4, "centre_eV": -4.07, "lower_mark_eV": null, "upper_mark_eV": -1.2}, "As 4s": {"electrons_per_atom": 1.6, "centre_eV": -11.58, "lower_mark_eV": -11.9, "upper_mark_eV": -7.5}, "As 4p": {"electrons_per_atom": 3.7, "centre_eV": -3.65, "lower_mark_eV": -5.4, "upper_mark_eV": -0.7}}, "states_at_the_fermi_level_per_eV_per_atom": 0.39, "mean_states_per_eV_per_atom_in_ranges_from_the_fermi_level": {"−1.5 to 0 eV": 0.65, "−0.3 to 0 eV": 0.44, "0 to 0.3 eV": 0.44, "0 to 1.5 eV": 0.34}, "shares_at_the_fermi_level_percent": {"As 4p": 22, "Ni 3d": 21, "La 5d": 17, "Pd 4d": 17, "Sb 5p": 11, "La 4f": 4, "Sb 5s": 2, "As 4s": 1, "the rest": 5}, "states_at_the_fermi_level_per_eV_per_atom_of_its_element": {"La 5d": 0.34, "La 4f": 0.086, "Ni 3d": 0.42, "Pd 4d": 0.33, "Sb 5s": 0.034, "Sb 5p": 0.21, "As 4s": 0.019, "As 4p": 0.42}}, "structure": {"origin_choice": 2, "cell": {"a": 4.471, "c": 9.908}, "sites": [["La", "2c", 0.25, 0.25, 0.2345], ["Ni", "2c", 0.25, 0.25, 0.6264], ["Pd", "2a", 0.75, 0.25, 0], ["Sb", "2b", 0.75, 0.25, 0.5], ["As", "2c", 0.25, 0.25, 0.8618]], "relaxed_in": "r²SCAN", "starting_structure": "a calculated one from the Open Quantum Materials Database"}, "ground_state": {"method": "r²SCAN", "program": "our DFT code", "energy_above_hull_meV_per_atom": 50, "magnetic_order": "none"}, "notes_on_the_results": {"notes": ["Part of La 5d lies far down, among the s bands, which pull its lower mark down to −8.5 eV, and can pull its centre too, which comes out at −2.89 eV, so neither is given as a value.", "Part of Sb 5p lies far down, among the s bands, which pull its lower mark down to −7.4 eV, so that isn't given as a value.", "Within 1.5 eV of the Fermi level the density of states, per eV and atom and averaged over about 0.1 eV, is highest (0.80) at −1.30 eV. Within 1.5 eV of the Fermi level it is lowest (0.24) at +1.00 eV."]}, "run_times": {"this_property": ["Our DFT code, r²SCAN single point with density of states (10 atoms, 256 k-points, 1,575-point k-mesh for the density of states): 26 s on 16 vCPUs (Intel Xeon)."]}}